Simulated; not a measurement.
{"formula": "Cs4BeBi2", "space_group": "R-3m", "property": "spin–orbit splittings at the band edges", "method": {"name": "r²SCAN with spin–orbit coupling", "program": "dft", "known_error": "In our tests on 11 semiconductors with no atom heavier than tellurium, r²SCAN's split-off energies were typically 5% under the measured ones (in Carrier and Wei, arXiv:cond-mat/0403409), while its gaps are usually too narrow, and its spin splittings have had only one test against measurement (Sakano et al., arXiv:1205.3005)."}, "notes": ["The bands, and so the gap, were made self-consistent with spin–orbit coupling, with no atom moved.", "The crystal has an inversion, which with time reversal keeps every level twofold, so no band's spins are split.", "Coordinates of k are in the reciprocal axes of the conventional cell.", "The remaining notes are on the crystal's structure and ground state.", "Without spin–orbit coupling, the gap in r²SCAN+rVV10 of a compound of Pb, Bi or Po can be far wider than the real one, as it is in PbTe and Bi₂Te₃.", "With spin–orbit coupling a gap in r²SCAN+rVV10 is usually too narrow, so it needn't be nearer the real one than the gap without."], "values": {"r²SCAN_gap_without_the_coupling_eV": 1.11, "r²SCAN_gap_with_the_coupling_eV": 0.85, "valence_top_at": "near k = (0.12, 0, 0)", "conduction_bottom_at": "Γ", "valence_spin_splitting_meV": 0, "valence_spin_splitting_coefficient_α_eV_Å": 0, "conduction_spin_splitting_meV": 0, "conduction_spin_splitting_coefficient_α_eV_Å": 0}, "structure": {"cell": {"a": 6.458, "c": 29.758}, "sites": [["Cs", "6c", 0, 0, 0.2077], ["Cs", "6c", 0, 0, 0.3625], ["Be", "3a", 0, 0, 0], ["Bi", "6c", 0, 0, 0.0785]], "relaxed_in": "r²SCAN+rVV10", "starting_structure": "a calculated one from the Alexandria database"}, "ground_state": {"method": "r²SCAN+rVV10", "program": "dft", "energy_above_hull_meV_per_atom": 45, "magnetic_order": "none"}, "notes_on_the_results": {"notes": ["Without the coupling, neither edge is a threefold level that lies clear of the other bands, so no split-off energy is given."]}, "run_times": {"this_property": ["r²SCAN single point, 2 runs (7 atoms): 9 s (36 k-points) and 14 s (108 k-points) on 4 vCPUs (Intel Xeon).", "r²SCAN single point with band energies, 2 runs (7 atoms, 36 k-points): 18 s (bands at 19 k-points) and 24 s (bands at 40 k-points) on 4 vCPUs (Intel Xeon).", "r²SCAN+SOC single point with band energies (7 atoms, 36 k-points, with a search for the band edges over many further k-points): 14 s on 16 vCPUs (Intel Xeon).", "Together these used 8.1 vCPU-minutes."]}}